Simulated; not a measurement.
{"formula": "Ba3MgTa2O9", "space_group": "P-3m1", "property": "self-trapping of a carrier as a small polaron", "of": {"carrier": "electron"}, "method": {"name": "r²SCAN supercell at one k-point, searched from several distortions in PBEsol, with the carrier's self-interaction avoided by taking its energy from an orbital of the distorted, neutral cell and its forces from a run with a twentieth of it, and corrected for the cell's size", "program": "VASP 6.6.1, with our DFT code for the permittivities, and pydefect 0.10.1 for the correction", "known_error": "In 34 cases in oxides and halides, of which only three were free holes, it agreed with measurement on whether a carrier traps itself."}, "notes": ["The supercell has 90 atoms, and its images lie 10.0 Å apart. In that cell, at one mean-value k-point, away from Γ, VASP relaxed two starting distortions with PBEsol, and then with r²SCAN the two lowest that stayed localised. In r²SCAN, at that k-point, the undistorted cell's lowest empty orbital is 81% on Ta, 12% on O and 7% on Ba, counting only what lies within spheres about the atoms, which would miss much of it if it is s-like. The electron's level is the energy of the lowest empty orbital of the distorted, neutral cell.", "The remaining notes are on the crystal's structure and ground state.", "In a wide-gap oxide of Ti, V, Nb, Ta, Mo or W, the gap in r²SCAN is typically 0 to 15% below the measured edge of absorption, by our tests."], "caution": "Some of these results are doubtful; see the notes after them.", "values": {"trapping_energy_eV": null}, "structure": {"cell": {"a": 5.781, "c": 7.103}, "sites": [["Ba", "1a", 0, 0, 0], ["Ba", "2d", "1/3", "2/3", 0.3363], ["Mg", "1b", 0, 0, 0.5], ["Ta", "2d", "1/3", "2/3", 0.823], ["O", "3e", 0.5, 0, 0], ["O", "6i", 0.1719, 0.8281, 0.6752]], "relaxed_in": "r²SCAN", "starting_structure": "a measured one from the Crystallography Open Database"}, "ground_state": {"method": "r²SCAN", "program": "our DFT code", "energy_above_hull_meV_per_atom": 0, "magnetic_order": "none"}, "notes_on_the_results": {"notes": ["The numbers below aren't settled, and the electron may not be trapped at all, since it is spread over many atoms, and bound only by the correction for the cell's size.", "The electron may trap itself, but gains only 0.13 eV over a free one at the conduction-band bottom, which is within this method's error. Its level lies 0.59 eV below that edge, and the distortion costs 0.46 eV of that. In this small cell the electron is on the verge of spreading out, so these numbers are for the lowest-energy structure in which it stayed localised. The true polaron may be a little wider, with a slightly different energy, and its level's depth is less certain than usual.", "23% of its orbital is on one Ta, with 54% in all on five more Ta, up to 5.8 Å away. The first Ta's 6 bonds to O, of 1.93 to 2.09 Å, lengthen by between 0.00 and 0.03 Å.", "These energies already include pydefect's correction for the cell's small size, mostly for the ions' polarisation beyond it. It lowers the electron's energy by 0.30 eV and deepens its level by 0.60 eV, but those parts depend on the supercell, and only the totals belong to the crystal. The correction uses a high-frequency permittivity of 4.2 to 4.3 by axis, and a static permittivity of 23 to 30 by axis.", "The other starting structure left the electron on and around one Ta (one with 6 O neighbours) but with another distortion, 0.12 eV higher. Spin–orbit coupling is left out, which on Ta could change the trapping energy by a tenth of an eV or more.", "Hopping barrier: not settled, since at a hop's midpoint the carrier spreads too far for this cell to show whether it is still bound."]}, "run_times": {"this_property": ["Our DFT code, r²SCAN single point (15 atoms, 4×4×4 k-mesh): 9 s on 4 vCPUs (AMD EPYC).", "Our DFT code, r²SCAN DFPT Γ-point phonons, permittivity and Born charges with their ground state (15 atoms, 4×4×4 k-mesh, further k-points of its own for the field's response): 30 s on 16 vCPUs (AMD EPYC).", "pydefect, finite-size charge corrections, 5 runs: 3 to 4 s each on 4 vCPUs, summing to 18 s."]}}